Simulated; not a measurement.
{"formula": "Ag2Ga5", "space_group": "R-3m", "property": "plasma frequency and Fermi velocity", "method": {"name": "r²SCAN", "program": "The DFT code and BoltzTraP2 26.3.1", "known_error": "In our tests on 28 metals, its plasma frequencies missed the measured ones by 13% in the median and were mostly too high, most of all in the magnets Fe and FeSn, at 1.7 and 2.6 times the measured."}, "notes": ["BoltzTraP2 interpolated the bands from 1175 irreducible k-points. The sums over the Fermi surface are at 300 K, without spin–orbit coupling. The plasma frequency is Drude's, unscreened. All electrons are taken to have one mean free path λ, which isn't calculated. Correlations that make electrons heavier are left out."], "structure": {"cell": {"a": 4.737, "c": 19.309}, "sites": [["Ag", "6c", 0, 0, 0.1406], ["Ga", "3a", 0, 0, 0], ["Ga", "6c", 0, 0, 0.283], ["Ga", "6c", 0, 0, 0.4269]], "relaxed_in": "r²SCAN", "starting_structure": "a calculated one from the Alexandria database"}, "values": {"plasma_frequency_eV": 8.26, "rms_fermi_velocity_1e5_m_per_s": 11.7, "resistivity_times_mean_free_path_1e-16_ohm_m2": 8.88, "lowest_plasma_frequency_eV": 6.77, "highest_plasma_frequency_eV": 8.91, "resistivity_times_mean_free_path_along_best_axis_1e-16_ohm_m2": 7.72, "resistivity_times_mean_free_path_along_worst_axis_1e-16_ohm_m2": 12.7}, "ground_state": {"method": "r²SCAN", "program": "dft", "energy_above_hull_meV_per_atom": 168, "magnetic_order": "none"}, "notes_on_the_results": {"notes": ["The plasma frequency is 8.91 eV in the ab plane and 6.77 along c, with a root mean square of 8.26. On their own k-mesh, these sums have 0.34 states per eV and atom at the Fermi level.", "The resistivity times λ is 7.72 × 10⁻¹⁶ Ω m² in the ab plane and 12.7 along c, with a harmonic mean of 8.88.", "The remaining notes are on the crystal's structure and ground state.", "Another structure of this formula, one from Alexandria in space group C2/m, lies 43 meV per atom below the crystal."]}, "run_times": {"this_property": ["r²SCAN single point with band energies, 2 runs (7 atoms, 392 k-points): 17 s (bands at 168 k-points) and 19 s (bands at 72 k-points) on 4 vCPUs (Intel Xeon).", "r²SCAN single point with band energies, 5 runs (7 atoms, 392 k-points): from 7 s (bands at 320 k-points) to 26 s (bands at 1,175 k-points) on 16 vCPUs, summing to 69 s.", "BoltzTraP2, band interpolation and Boltzmann transport, 4 runs (7 atoms, 4 bands): from 9 s (168 irreducible k-points) to 24 s (1,175 irreducible k-points) on 4 vCPUs (AMD EPYC), summing to 57 s.", "Together these used 25 vCPU-minutes."]}}